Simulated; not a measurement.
{"fragment": "CH3CH2O", "formula": "C2H5O", "face": "Mo(110)", "about": "Part of a network of reactions for the thermal atomic layer deposition of Mo on itself. The slab was cut from the crystal at rev-vdW-DF2's lattice (a = 3.149 Å), and is 6.7 Å thick, with its lowest 50% of atoms held. In rev-vdW-DF2's tests of this slab with Cl, CO and an adatom, a finer k-mesh than the energies' moved an energy of adsorption by up to 0.03 eV (1.5%), a wider cell (where the site was the same) by 0.02 eV (0.8%), and more held layers by 0.02 eV (0.9%), where the percentages are of those energies' mean size. ", "method": "Plane-wave PAW DFT. rev-vdW-DF2 made the structures and vibrations, from starts that learned potentials proposed, and r²SCAN+rVV10, optB88-vdW and RPBE are single points on those structures. optB88-vdW is close kin to rev-vdW-DF2, so their agreement shows little, and RPBE has no dispersion, so it binds large fragments too weakly. A star marks what is adsorbed. Each fragment is alone in its cell on a clean face, where a film that grows is crowded and rough. Energies are electronic, with no zero-point energy unless they say so. The slab is Mo64, with its lowest 32 atoms held, in a cell of 1.12 nm² by 25 Å, with a dipole correction. Its k-mesh is 2×2 shifted for structures and 3×3 for energies, which are extrapolated from a Gaussian smearing of 0.2 eV. Each energy had a search for lower electronic states. rev-vdW-DF2's also tested for a magnet, and the other methods have spin only where it found one. Free molecules and solids were relaxed in rev-vdW-DF2 too, in cells and meshes of their own, and each method has one cutoff for them and the slab. Atoms count as bonded within 1.22 times the sum of their covalent radii plus 0.1 Å, and hollows of different stacking aren't told apart. Wavenumbers are with the slab held still, so by the reduced mass the stretch of a bond to one of its atoms is too low, by up to about half where that atom is much the lighter.", "search": "The learned potential PET-MAD relaxed 112 starts, which were made by docking it at random sites. It then tried 64 changes to the lowest. Another learned potential relaxed 144 more starts. DFT relaxed 5 of the proposed structures.", "known_errors": ["Against 9 binding energies of H, O and small molecules on Ru, Rh and Ir, derived from measurements, the mean absolute error was 0.33 eV (29% of the mean size) in rev-vdW-DF2, 0.49 (43%) in r²SCAN+rVV10, 0.33 (29%) in optB88-vdW and 0.29 (25%) in RPBE. In rev-vdW-DF2, all of them were too strong. RPBE's error is mostly that of NH₃ and two alkanes, which it binds too weakly or not at all. In rev-vdW-DF2, 7 differences between them of over 0.2 eV (0.61 on average) were 25% off, and 100% had the right sign. So rev-vdW-DF2 missed our pass mark (0.2 eV and 25%, with differences under 50% off and 85% right in sign). Trends between faces are barely tested. No measured case had a halogen, a precursor or a large ligand, or was on Mo or a compound.", "A random 75 early fragments were searched again, about three times as hard and from another seed. In rev-vdW-DF2 that found a state over 0.1 eV lower (3% of a mean formation energy) in 6 of them, by at most 0.8 eV. The larger ones among them had had about 50 to 65 starts on PET-MAD, where later ones have 112."], "formation_energy_eV": {"reaction": "2 CH4(g) + H2O(g) → CH3CH2O* + 2.5 H2(g)", "rev-vdW-DF2": -0.16, "r²SCAN+rVV10": -0.14, "optB88-vdW": -0.27, "RPBE": 0.97, "range": "1.24 eV, 322% of their mean size (0.13 eV without RPBE)", "signs": "differ, but only by RPBE's"}, "in_rev-vdW-DF2": {"bonded": "O to 3 Mo", "bonds_to_the_slab_Å": {"O8–Mo(s)": [2.13, 2.22, 2.22]}, "own_bonds_Å": {"C1–H2": 1.1, "C1–H3": 1.1, "C1–H4": 1.1, "C1–C5": 1.51, "C5–H6": 1.1, "C5–H7": 1.1, "C5–O8": 1.46}, "bader_charge_e": -0.62, "bader_charges_e": {"C1": 0.01, "H2": 0.01, "H3": 0.01, "H4": 0.02, "C5": 0.43, "H6": 0.02, "H7": 0.02, "O8": -1.14}, "work_function_eV": {"clean": 4.84, "with_it": 4.24}, "d_band_centre_of_the_bonded_atoms_when_clean_eV": -0.21, "largest_move_of_a_slab_atom_Å": 0.11, "wavenumbers_cm-1": "43 73 113 216 233 278 324 496 790 844 981 1073 1128 1251 1329 1356 1424 1432 1449 2925 2931 2973 3000 3011", "structure_Å": "C1 0.00 0.00 3.49; H2 0.97 0.42 3.19; H3 -0.04 -1.06 3.19; H4 -0.07 0.05 4.59; C5 -1.14 0.78 2.88; H6 -2.12 0.37 3.16; H7 -1.11 1.85 3.16; O8 -1.07 0.73 1.42; Mo(s) -1.35 -0.99 0.05; Mo(s) -2.39 1.66 0.03; Mo(s) 0.46 1.56 0.05"}, "run_times": ["a search for a fragment's poses with the learned potential PET-MAD (72 atoms): 325 s on 16 vCPUs (AMD EPYC).", "relaxations with a learned potential, and not DFT (72 atoms): 11 s on one shared H100.", "rev-vdW-DF2 relaxation of a slab, 6 runs (64 to 72 atoms): 29 to 280 s each on 16 vCPUs (AMD EPYC).", "rev-vdW-DF2 single point on a slab, with a search for lower electronic states, 3 runs (64 to 72 atoms): 20 to 375 s each on 16 vCPUs (AMD EPYC).", "r²SCAN+rVV10 single point on a slab, with a search for lower electronic states, 2 runs (64 to 72 atoms): 166 to 192 s each on 16 vCPUs (AMD EPYC).", "optB88-vdW single point on a slab, with a search for lower electronic states, 2 runs (64 to 72 atoms): 41 to 74 s each on 16 vCPUs (AMD EPYC).", "RPBE single point on a slab, with a search for lower electronic states, 2 runs (64 to 72 atoms): 45 to 74 s each on 16 vCPUs (AMD EPYC).", "rev-vdW-DF2 force constants of an adsorbate by finite differences in the DFT code, 2 runs (72 atoms): 549 to 553 s each on 16 vCPUs (AMD EPYC)."]}